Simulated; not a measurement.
{"formula": "AgCu4F7", "space_group": "Imm2", "property": "orbital make-up of the electronic states", "method": {"name": "r²SCAN+U (U = 3 eV on Cu), with Löwdin's projections of the states", "program": "our DFT code", "known_error": "In our tests on eleven compounds of Cr to Ni, VASP's U, which acts on other orbitals than our DFT code's, gave the d states 1 to 9 points more of the valence edge, in one made the lowest empty state another band's, and moved the d states' centre up by up to 0.4 eV and the anion's p down by up to 0.6 in the five where those were compared, while another choice of orbitals often changes a share by 10 to 60% of itself."}, "notes": ["Our DFT code projects the states on free atoms' orbitals, made orthogonal by Löwdin's method, and our own script averages over energy, so counts and shares are approximate.", "A shell's centre is the mean energy of the middle 80% of its filled states, over all its element's atoms, and its marks are the means around their 10% and 90% points. Its count includes its share of the bonds, so a formally empty shell has one too.", "What a shell has below the lowest energy that is counted, as in the 2s bands of N, O and F, is left out, so its count can be short.", "Energies are from the valence-band top, and states are counted down to −12 eV. A shell may have gaps between its marks, so its centre is a mean and needn't be a level. Weight in a distant band can pull a mark far out, and the centre too.", "The U lowers the filled states of the shell that it acts on and raises the empty ones, so these figures depend on its size.", "The shares of the highest filled and the lowest empty state are means over any states that are degenerate with them. Those within 0.3 eV can differ, since a flatter band nearby can outweigh that state.", "The rest of the states lies in shells that aren't named, such as most elements' outer s, or in no orbital, as between the atoms. Most metals' empty p shells aren't projected on, so their neighbours' counts and shares take in part of that weight.", "The remaining notes are on the crystal's structure and ground state.", "In our tests on five chlorides and bromides, the gap in r²SCAN with a U was up to 1.5 eV too narrow. We have tested no fluoride, whose gap may be several eV too narrow.", "r²SCAN+U can choose the wrong magnetic order, or give one to a crystal that really has none.", "Where Cu is beyond divalent, the gap and the moments can be false: r²SCAN with a U gave both to LaCuO₃, whose films are paramagnetic metals (Wang et al., arXiv:2504.07369, 2025)."], "caution": "The crystal's structure or ground state is in some doubt; see the notes after the results.", "structure": {"cell": {"a": 3.876, "b": 16.15, "c": 4.746}, "sites": [["Ag", "2a", 0, 0, 0], ["Cu", "4d", 0, 0.2425, 0.4737], ["Cu", "4d", 0, 0.4241, 0.1446], ["F", "2b", 0, 0.5, 0.8284], ["F", "4d", 0, 0.1278, 0.4849], ["F", "4d", 0, 0.2562, -0.0214], ["F", "4d", 0, 0.3586, 0.4772]], "relaxed_in": "r²SCAN+U (U = 3 eV on Cu)", "starting_structure": "a calculated one from the Alexandria database"}, "values": {"filled_shells": {"Ag 4d": {"electrons_per_atom": 9.9, "centre_eV": -2.49, "lower_mark_eV": -3.5, "upper_mark_eV": -1.7}, "Cu 3d": {"electrons_per_atom": 9.4, "centre_eV": -3.18, "lower_mark_eV": -6.5, "upper_mark_eV": -1.0}, "F 2p": {"electrons_per_atom": 5.7, "centre_eV": -4.99, "lower_mark_eV": -7.1, "upper_mark_eV": -2.7}}, "shares_within_0.3_eV_of_the_valence_band_top_percent": {"Cu 3d": 73, "F 2p": 19, "Ag 4d": 2, "the rest": 6}, "shares_within_0.3_eV_of_the_conduction_band_bottom_percent": {"Cu 3d": 72, "F 2p": 19, "the rest": 9}, "shares_of_the_highest_filled_state_percent": {"Cu 3d": 73, "F 2p": 21, "Ag 4d": 2, "the rest": 4}, "shares_of_the_lowest_empty_state_percent": {"Cu 3d": 70, "F 2p": 16, "the rest": 13}}, "ground_state": {"method": "r²SCAN+U", "program": "our DFT code", "energy_above_hull_meV_per_atom": 136, "magnetic_order": "antiferromagnetic"}, "notes_on_the_results": {"notes": ["The remaining notes are on the crystal's structure and ground state.", "The lowest calculated mixture of competing phases rests on the fitted energy of Cu, with which that metal's compounds are usually off by 0.1 eV for each of its atoms, and seldom by over 0.3. Alloys and other metal-rich compounds of Cu are left out in r²SCAN+U, and one of them might lower the mixture.", "The electrons with a U may settle in several states, and this is the lowest that a search found in this cell."]}, "run_times": {"this_property": ["Our DFT code, r²SCAN+U single point with density of states (24 atoms, 5×5×5 k-mesh, 900-point k-mesh for the density of states, spin-polarised): 11 min on 16 vCPUs (AMD EPYC)."]}}